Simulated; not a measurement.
{"formula": "CaMnBr4", "space_group": "C2/m", "property": "orbital make-up of the electronic states", "method": {"name": "r²SCAN+U+rVV10 (U = 1.7 eV on Mn), with Löwdin's projections of the states", "program": "our DFT code", "known_error": "In our tests on eleven compounds of Cr to Ni, VASP's U, which acts on other orbitals than our DFT code's, gave the d states 1 to 9 points more of the valence edge, in one made the lowest empty state another band's, and moved the d states' centre up by up to 0.4 eV and the anion's p down by up to 0.6 in the five where those were compared, while another choice of orbitals often changes a share by 10 to 60% of itself."}, "notes": ["Our DFT code projects the states on free atoms' orbitals, made orthogonal by Löwdin's method, and our own script averages over energy, so counts and shares are approximate.", "A shell's centre is the mean energy of the middle 80% of its filled states, over all its element's atoms, and its marks are the means around their 10% and 90% points. Its count includes its share of the bonds, so a formally empty shell has one too.", "Energies are from the valence-band top, and states are counted down to −12 eV, or −17 for Br 4p. A shell may have gaps between its marks, so its centre is a mean and needn't be a level. Weight in a distant band can pull a mark far out, and the centre too.", "The U lowers the filled states of the shell that it acts on and raises the empty ones, so these figures depend on its size.", "The shares of the highest filled and the lowest empty state are means over any states that are degenerate with them. Those within 0.3 eV can differ, since a flatter band nearby can outweigh that state.", "The rest of the states lies in shells that aren't named, such as most elements' outer s, or in no orbital, as between the atoms. Most metals' empty p shells aren't projected on, so their neighbours' counts and shares take in part of that weight.", "The empty d shell of Ca is projected on for the shares, and not for the counts.", "The d shell of Ca is wide enough to take in part of the neighbours' states, so its weight in the filled states can be too high.", "These states are calculated without spin–orbit coupling, which would split Br 4p.", "The remaining notes are on the crystal's structure and ground state.", "In our tests on five chlorides and bromides, the gap in r²SCAN with a U was up to 1.5 eV too narrow.", "r²SCAN+U+rVV10 can choose the wrong magnetic order, or give one to a crystal that really has none."], "structure": {"cell": {"a": 14.383, "b": 4.029, "c": 7.002, "beta": 119.35}, "sites": [["Ca", "2a", 0, 0, 0], ["Mn", "2d", 0, 0.5, 0.5], ["Br", "4i", 0.1219, 0, 0.4722], ["Br", "4i", 0.3758, 0, 0.0606]], "relaxed_in": "r²SCAN+U+rVV10 (U = 1.7 eV on Mn)", "starting_structure": "a calculated one from the Alexandria database"}, "values": {"filled_shells": {"Mn 3d": {"electrons_per_atom": 5.2, "centre_eV": -3.1, "lower_mark_eV": -3.8, "upper_mark_eV": -1.0}, "Br 4p": {"electrons_per_atom": 5.6, "centre_eV": -1.79, "lower_mark_eV": -3.2, "upper_mark_eV": -0.7}}, "shares_within_0.3_eV_of_the_valence_band_top_percent": {"Br 4p": 77, "Mn 3d": 21, "Ca 3d": 1, "the rest": 1}, "shares_within_0.3_eV_of_the_conduction_band_bottom_percent": {"Mn 3d": 78, "Ca 3d": 10, "Br 4p": 2, "the rest": 9}, "shares_of_the_highest_filled_state_percent": {"Br 4p": 77, "Mn 3d": 21, "Ca 3d": 1}, "shares_of_the_lowest_empty_state_percent": {"Mn 3d": 78, "Ca 3d": 8, "Br 4p": 1, "the rest": 13}}, "ground_state": {"method": "r²SCAN+U+rVV10", "program": "our DFT code", "energy_above_hull_meV_per_atom": 15, "magnetic_order": "antiferromagnetic"}, "run_times": {"this_property": ["Our DFT code, r²SCAN+U+rVV10 single point with density of states, 2 runs (12 atoms, 7×7×7 k-mesh, 15×15×15 k-mesh for the density of states, spin-polarised): 3.7 to 3.8 min each on 16 vCPUs (Intel Xeon).", "Of these, the runs added for the analysis of the shells (methods run: r²SCAN+U+rVV10) used 60 vCPU-minutes.", "Of these, the runs added for the analysis of the band edges (methods run: r²SCAN+U+rVV10) used 61 vCPU-minutes.", "A calculation may also rest on runs that weren't added for it."]}}